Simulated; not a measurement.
{"formula": "AuAlBr3Cl", "space_group": "P1", "property": "relaxed structure and formation energy", "method": {"name": "r²SCAN+rVV10", "program": "our DFT code", "known_error": "On crystals of molecules or chains in our tests, it missed measured formation enthalpies by 0.07 eV per atom and volumes by 3% on average. Its competing phases and elements may have used any of our builds. Put on one zero, their energies agreed within 0.13 meV per atom in nine of ten, but about one magnetic run in fifty ended in another state."}, "notes": ["The values with spin–orbit coupling rest on a further run, with no atom moved. All the others leave it out. In our tests on six compounds, our DFT code and VASP differed by 0.01 eV per atom on average in the coupling's effect on the formation energy.", "The hull is built from a list of measured and predicted phases of these elements, in the same method. Most of those were relaxed by a learned potential and then loosely by DFT, which in a few left the potential's cell as it was.", "In our tests the cohesive energies of 22 transition metals missed by 0.4 eV per atom on average, and a compound carries its elements' errors in proportion.", "A label such as Br1 counts that element's sites, in the structure's order.", "The formation energy is relative to fcc Au, fcc Al, solid Br₂ and Cl₂ molecules.", "Our list of phases has no other structure of this formula, so none was compared.", "In our tests on compounds of Rh, Ir, Pd, Pt or Au with oxygen or a halogen, the gap in r²SCAN+rVV10 was typically 30 to 50% narrower than HSE06's, which may itself be too wide.", "With spin–orbit coupling a gap in r²SCAN+rVV10 is usually too narrow, so it needn't be nearer the real one than the gap without."], "values": {"formation_energy_eV_per_atom": -0.934, "energy_above_hull_meV_per_atom": 70, "cohesive_energy_eV_per_atom": 3.15, "band_gap_eV": 2.66, "gap_is_direct": false, "least_direct_gap_eV": 3.46, "density_g_per_cm3": 4.55, "volume_Å3_per_atom": 30.36, "magnetic_order": "none", "formation_energy_with_spin_orbit_eV_per_atom": -0.917, "band_gap_with_spin_orbit_eV": 2.56, "least_direct_gap_with_spin_orbit_eV": 3.28, "dimensions_of_bonding": 1, "is_polar": true, "nearest_neighbours_Å": {"Al–Cl": 2.11, "Al–Br": 2.28, "Au–Br": 2.44}, "neighbours": {"Au": "4 Br (2 at 2.44, 1 at 3.28 and 1 at 3.46 Å, the nearest two 172° apart) and 2 Al at 3.45 and 3.47 Å", "Al": "1 Cl at 2.11 Å and 3 Br (1 at 2.28, 1 at 2.38 and 1 at 2.39 Å) [AlClBr₃ tetrahedron, angles 102 to 115°]", "Br1": "1 Al at 2.39 Å and 1 Au at 2.44 Å (Al–Br–Au 91°)", "Br2": "1 Al at 2.38 Å and 1 Au at 2.44 Å (Al–Br–Au 92°)", "Br3": "1 Al at 2.28 Å and 2 Au at 3.28 and 3.46 Å", "Cl": "1 Al at 2.11 Å"}, "shortest_distances_of_other_pairs_Å": {"Au–Cl": 3.33}, "lowest_mixture_of_other_formulas": [{"formula": "AlBr3", "space_group": "C2/m", "share_of_atoms": 0.444, "formation_energy_eV_per_atom": -1.246, "structure_is_by_analogy": true}, {"formula": "AlCl3", "space_group": "C2/m", "share_of_atoms": 0.222, "formation_energy_eV_per_atom": -1.856, "structure_is_from": "the Materials Project"}, {"formula": "AuBr3", "space_group": "P2_1/c", "share_of_atoms": 0.222, "formation_energy_eV_per_atom": -0.172, "structure_is_from": "the Materials Project"}, {"formula": "Au", "share_of_atoms": 0.111}], "energy_above_that_mixture_meV_per_atom": 70}, "structure": {"cell": {"a": 5.487, "b": 6.066, "c": 6.724, "alpha": 65.56, "beta": 68.51, "gamma": 94.77}, "sites": [["Au", "1a", 0, 0, 0], ["Al", "1a", 0.1526, 0.6529, 0.6956], ["Br", "1a", 0.2815, 0.7121, 0.9763], ["Br", "1a", 0.7453, 0.3144, 0.9598], ["Br", "1a", 1.0418, 0.9945, 0.4763], ["Cl", "1a", 0.4629, 0.547, 0.4867]], "relaxed_in": "r²SCAN+rVV10", "before_relaxation": {"source": "a calculated one from the Open Quantum Materials Database", "space_group": "P1", "cell": {"a": 6.24, "b": 6.555, "c": 7.046, "alpha": 63.06, "beta": 63.93, "gamma": 89.78}, "sites": [["Au", "1a", 0, 0, 0], ["Al", "1a", 0.1259, 0.6429, 0.7141], ["Br", "1a", 0.2302, 0.6985, 0.9823], ["Br", "1a", 0.7748, 0.31, 0.9863], ["Br", "1a", 0.9986, 0.9591, 0.5147], ["Cl", "1a", 0.4287, 0.5617, 0.4887]]}}, "notes_on_the_results": {"notes": ["DFT reaches this structure both by itself and after a learned potential has taken the relaxation's first steps. No distortion of lower symmetry was looked for, except any that an order of spins or orbitals brings, so the crystal may be unstable against one.", "Through its 4 Br, Au shares an edge with 1 Al, and corners with 2 Au (Au–Br–Au 172°) and 2 Al. Through its 3 Br and 1 Cl, Al shares an edge with 1 Au, and corners with 2 Au.", "The strongest bonds, judged by their lengths, form chains, and the shortest contact between those is Au–Br at 3.28 Å.", "The AlBr₃ in the mixture lies 26 meV per atom below a measured form, which is in space group P2_1/c (COD 1557154).", "No moments survive from a start with parallel spins.", "The band gap is indirect, from a point near k = (0.27, −0.27, 0.5) to Γ. The least direct gap lies at a point near k = (0.14, 0.14, 0.35). Here k is in the reciprocal axes of the conventional cell."]}, "run_times": {"relaxation_and_ground_state": ["The learned potential PET-MAD, first guess at the structure, which DFT may not use (6 atoms): 14 s on 4 vCPUs (AMD EPYC).", "Our DFT code, r²SCAN+rVV10 single point, 3 runs (6 atoms): from 13 s (36 k-points) to 33 s (4×4×4 k-mesh, spin-polarised) on 4 vCPUs (Intel Xeon), summing to 76 s.", "Our DFT code, r²SCAN+rVV10 relaxation, 3 runs (6 atoms): from 6 s (64 k-points, 2 steps) to 21 s (4×4×4 k-mesh, 9 steps) on 16 vCPUs, summing to 46 s.", "Our DFT code, r²SCAN+rVV10 relaxation, 2 runs (6 atoms, 36 k-points): 16 s (2 steps) and 35 s (8 steps) on 4 vCPUs (Intel Xeon).", "Our DFT code, r²SCAN+rVV10 single point with band energies (6 atoms, 64 k-points, bands at 201 k-points): 10 s on 16 vCPUs (Intel Xeon).", "Our DFT code, r²SCAN+rVV10 single point with band energies, 2 runs (6 atoms, 64 k-points): 17 s (bands at 17 k-points) and 23 s (bands at 42 k-points) on 4 vCPUs (Intel Xeon).", "Our DFT code, r²SCAN+rVV10+SOC single point with band energies, 2 runs (6 atoms, 36 k-points): 12 s (bands at 16 k-points) and 13 s (with a search for the band edges over many further k-points) on 16 vCPUs (Intel Xeon).", "Together these used 34 vCPU-minutes."]}}